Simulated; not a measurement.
{"formula": "RaAl2Si2O8", "space_group": "P-3", "property": "refractive index and optical absorption", "method": {"name": "r²SCAN by independent particles, moved to HSE06's gap, without excitons, local fields, phonons or spin–orbit coupling", "program": "dft", "known_error": "In our tests on 54 crystals with direct gaps over 1.2 eV, it missed the refractive index measured below the gap by 3% on average, while Abbe numbers were about a quarter too high, and absorption near the edge was often only half the measured."}, "notes": ["The onsets share the error of HSE06's gap. In our tests on 19 crystals other than halides to which it gave over 6 eV, HSE06 missed the measured gap, mostly an edge of absorption, by 0.65 eV on average, and was usually too narrow.", "The remaining notes are on the crystal's structure and ground state.", "Nearly all the compounds of Ra from which the hull is built are copies of like elements' compounds, so a missing competing phase is likelier than usual.", "The gap in r²SCAN is typically 20 to 30% too narrow, by our tests."], "values": {"refractive_index_at_long_wavelengths": 1.56, "electronic_permittivity": 2.45, "refractive_index_at_589_nm": 1.58, "refractive_index_at_589_nm_by_polarisation": {"across c": 1.57, "along c": 1.58}, "birefringence_at_long_wavelengths": 0.006, "birefringence_at_589_nm": 0.007, "abbe_number": 74, "onset_of_direct_absorption_at_1_per_μm_eV": 7.23, "onset_above_band_gap_eV": 0.79, "onset_of_direct_absorption_at_10_per_μm_eV": 7.98, "direct_absorption_at_589_nm_per_μm": 0, "efficiency_of_an_ideal_solar_cell_0.5_μm_thick_by_direct_absorption_percent": 0.0}, "structure": {"cell": {"a": 5.35, "c": 7.894}, "sites": [["Ra", "1a", 0, 0, 0], ["Al", "2d", "1/3", "2/3", 0.297], ["Si", "2d", "1/3", "2/3", 0.7141], ["O", "2d", "1/3", "2/3", 0.5128], ["O", "6g", 0.0108, 0.4579, 0.7908]], "relaxed_in": "r²SCAN", "starting_structure": "a guess, made by putting other elements into another crystal's structure, with its cell estimated from like compounds, by learned potentials and a fit to DFT's volumes"}, "ground_state": {"method": "r²SCAN", "program": "dft", "energy_above_hull_meV_per_atom": 0, "magnetic_order": "none"}, "notes_on_the_results": {"notes": ["Every transition is moved up by 1.10 eV, which makes the least direct gap 6.46 eV, as in HSE06. The band gap in HSE06 is 6.43 eV, and without phonons nothing is absorbed between the two.", "The transition across r²SCAN's least direct gap, at Γ, is forbidden or nearly so: its Kane energy 2|p|²/m is under 0.01 eV. The first transition at that point whose mean Kane energy is 1 eV or more lies 1.15 eV higher.", "Direct absorption that is under 1 per μm, but can still matter in a thick piece, begins at the least direct gap of 6.46 eV.", "Some polarisation reaches 1 per μm at 7.04 eV, and at 7.70 eV all of them do, a spread of 0.67 eV. By axis, it is first reached at 7.04 eV across c and 7.70 eV along c.", "Up to 13 eV, the mean ε₂, smoothed by 0.1 eV, has peaks of 2.1 at 9.6 eV and 2.8 at 11.2 eV."]}, "run_times": {"this_property": ["HSE06 single point with band energies (13 atoms, 24 k-points, bands at 1 k-point): 11 s on 16 vCPUs (Intel Xeon).", "r²SCAN single point with independent-particle optics, 2 runs (13 atoms, 81 k-points): 17 s (1 k-point for the optics, 31 empty bands) and 4.7 min (47 empty bands, k·p interpolation between the k-points) on 4 vCPUs (Intel Xeon).", "Together these used 23 vCPU-minutes."]}}